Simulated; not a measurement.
{"formula": "Cs2BaCeO4", "space_group": "P2/m", "property": "band gap", "method": {"name": "HSE06, without phonons or spin–orbit coupling, but for the values that name the coupling", "program": "dft", "known_error": "In our three tests on gaps that end in an empty f level, HSE06 without spin–orbit coupling lay 0 to 1.1 eV above the measured optical gap."}, "notes": ["The change that spin–orbit coupling makes to the gap is from HSE06 made self-consistent with it.", "Coordinates of k are in the reciprocal axes of the conventional cell."], "structure": {"cell": {"a": 6.682, "b": 3.763, "c": 7.237, "beta": 108.98}, "sites": [["Cs", "1a", 0, 0, 0], ["Cs", "1e", 0.5, 0.5, 0], ["Ba", "1f", 0, 0.5, 0.5], ["Ce", "1g", 0.5, 0, 0.5], ["O", "2m", 0.282, 0, 0.6684], ["O", "2n", 0.3024, 0.5, 0.3256]], "relaxed_in": "r²SCAN", "starting_structure": "a calculated one from the Alexandria database"}, "values": {"band_gap_eV": 3.57, "gap_type": "indirect", "valence_top_at": "Γ", "conduction_bottom_at": "zone-boundary point k = (0.5, 0.5, −0.5)", "least_direct_gap_eV": 3.71, "least_direct_gap_at": "zone-boundary point k = (0.5, 0.5, −0.5)", "band_gap_with_spin_orbit_eV": 3.53, "least_direct_gap_with_spin_orbit_eV": 3.64}, "ground_state": {"method": "r²SCAN", "program": "dft", "energy_above_hull_meV_per_atom": 21, "band_gap_eV": 2.3, "magnetic_order": "none"}, "notes_on_the_results": {"notes": ["The remaining notes are on the crystal's structure and ground state.", "The crystal lies 21 meV per atom above another structure of this formula, one from our own calculations in space group C2/m."]}, "run_times": {"this_property": ["HSE06 single point with band energies (8 atoms, 54 k-points, bands at 7 k-points): 2.0 min on 16 vCPUs (Intel Xeon).", "r²SCAN+SOC single point with band energies (8 atoms, 36 k-points, with a search for the band edges over many further k-points): 10 s on 16 vCPUs (Intel Xeon).", "HSE06+SOC single point with band energies (8 atoms, 54 k-points, bands at 1 k-point): 6.5 min on 16 vCPUs (Intel Xeon).", "Together these used 2.3 vCPU-hours."]}}